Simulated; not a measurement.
{"step": "CH3CH(C)CH3* → CH3C(C)CH3* + H*", "face": "CoAl(110)", "about": "Part of a network of reactions for the thermal atomic layer deposition of CoAl on itself. The slab was cut from the crystal at rev-vdW-DF2's lattice (a = 2.839 Å), and is 6.2 Å thick, with its lowest 50% of atoms held and Al and Co outermost. It's the face that NiAl and RhAl have lowest in rev-vdW-DF2, and its surface energy is 5% above that of CoAl's own lowest, (210), at the middle of the film's range of chemical potentials. In rev-vdW-DF2's tests of this slab with Cl, CO and an adatom, a finer k-mesh than the energies' moved an energy of adsorption by up to 0.02 eV (0.8%), a wider cell (where the site was the same) by 0.006 eV (0.3%), and more held layers by 0.04 eV (1.9%), where the percentages are of those energies' mean size. The clean slab has no moment in rev-vdW-DF2, but r²SCAN+rVV10 has a magnetic state that is 41 meV an atom lower, which isn't used.", "method": "Plane-wave PAW DFT in our DFT code. rev-vdW-DF2 made the structures and vibrations, from starts that learned potentials proposed, and r²SCAN+rVV10, optB88-vdW and RPBE are single points on those structures. optB88-vdW is close kin to rev-vdW-DF2, so their agreement shows little, and RPBE has no dispersion, so it binds large fragments too weakly. A star marks what is adsorbed. Each fragment is alone in its cell on a clean face, where a film that grows is crowded and rough. Energies are electronic, with no zero-point energy unless they say so. The slab is Al32Co32, with its lowest 32 atoms held, in a cell of 0.91 nm² by 22.5 Å, with a dipole correction. Its k-mesh is 2×2 shifted for structures and 3×3 shifted for energies, which are extrapolated from a Gaussian smearing of 0.2 eV. Each energy had a search for lower electronic states. rev-vdW-DF2's also tested for a magnet, and the other methods have spin only where it found one. Wavenumbers are with the slab held still, so by the reduced mass the stretch of a bond to one of its atoms is too low, by up to about half where that atom is much the lighter. Reactants and products are each at their lowest found, and apart, from runs that aren't among those timed here. Atoms count as bonded within 1.22 times the sum of their covalent radii plus 0.1 Å, and hollows of different stacking aren't told apart.", "search": "The learned potential PET-MAD began 18 scans and 40 guesses with the bonds half made, and refined the lowest, which it also tried at 24 other places. Another learned potential climbed from 32 copies of the lowest tops. DFT tried 1 of the lowest paths, and a lower one may exist. Moves between sites and conformers are taken to be faster than the step. One calculator jumped between all these structures, which is the likely cause of any warning on its trajectory's energy.", "known_errors": ["Against 15 barriers of small molecules on Ru, Rh, Ir and NiAl, derived from measurements (three are those of functionals that match molecular beams, one of them RPBE), the mean absolute error was 0.41 eV (46% of the mean size) in rev-vdW-DF2, 0.50 (55%) in r²SCAN+rVV10, 0.35 (39%) in optB88-vdW and 0.16 (18%) in RPBE. On average rev-vdW-DF2 put the 7 from the gas 0.56 eV (77%) too low, the 5 splittings on the surface 0.29 eV (31%) too low and the 3 recombinations 0.28 eV (22%) too high. In rev-vdW-DF2, 29 differences between them of over 0.2 eV (0.87 on average) were 58% off, and 86% had the right sign. So rev-vdW-DF2 missed our pass mark (0.2 eV and 25%, with differences under 50% off and 85% right in sign). RPBE met it. Trends between faces are barely tested. No measured case had a halogen, a precursor or a large ligand, or was on Mo or a silicide.", "A random 162 steps were searched again on PET-MAD alone, about three times as hard and from another seed. In rev-vdW-DF2 its top was over 0.1 eV lower (about 14% of a typical barrier) in 24, and that much higher in 11. Only 10 of the lower ones were converged saddles that lead to the products, and those were at most 0.5 eV lower.", "As a test of the program alone, VASP made r²SCAN+rVV10 single points on the same structures for 1099 steps of smaller fragments without spin. Its barriers differed from our DFT code's by a mean 0.004 eV (0.6% of their mean size), and by at most 0.03."], "outcome": "The top is a saddle that was converged on DFT's forces, with a negative curvature along its mode. DFT relaxations from its two sides gave the structures before and after it. Those could stop at 0.05 eV/Å, so either may be a shelf and no true minimum.", "top_above_the_reactants_eV": {"rev-vdW-DF2": 0.61, "r²SCAN+rVV10": 0.54, "optB88-vdW": 0.71, "RPBE": 0.79, "range": "0.25 eV, 38% of their mean size (0.17 eV without RPBE)"}, "reaction_energy_eV": {"rev-vdW-DF2": -0.23, "r²SCAN+rVV10": -0.34, "optB88-vdW": -0.15, "RPBE": -0.08, "range": "0.26 eV, 130% of their mean size (0.19 eV without RPBE)", "signs": "agree"}, "rates": {"about": "By transition-state theory, at kT/h over the highest in free energy of the top and the two sides, with no tunnelling, diffusion or count of equivalent paths. Where two fragments meet, a constant is per site, and is to be multiplied by both coverages. The adsorbate's atoms vibrate harmonically on a rigid slab, with imaginary modes and those under 50 cm⁻¹ raised to that, which understates the entropy of what is loosely bound.", "°C": [200, 300, 400], "forward": {"rev-vdW-DF2_zero_point_change_to_the_top_eV": -0.16, "rev-vdW-DF2_prefactor_over_the_top_at_300_°C_per_s": "5.1e+12", "log10_rate_constant_per_s": {"rev-vdW-DF2": [7.9, 8.8, 9.4], "r²SCAN+rVV10": [8.5, 9.3, 9.9], "optB88-vdW": [6.8, 7.9, 8.7], "RPBE": [5.9, 7.2, 8.1], "range": [2.6, 2.1, 1.8], "range_without_RPBE": [1.7, 1.4, 1.2]}}, "backward": {"rev-vdW-DF2_zero_point_change_to_the_top_eV": 0.0, "rev-vdW-DF2_prefactor_over_the_top_at_300_°C_per_s": "3.7e+12", "log10_rate_constant_per_s": {"rev-vdW-DF2": [3.6, 5.2, 6.3], "r²SCAN+rVV10": [3.1, 4.8, 6.0], "optB88-vdW": [3.3, 5.0, 6.1], "RPBE": [3.2, 4.9, 6.1], "range": [0.5, 0.4, 0.3], "range_without_RPBE": [0.5, 0.4, 0.3]}}}, "in_rev-vdW-DF2": {"apart": {"CH3CH(C)CH3*": "C to 2 Al and 2 Co", "CH3C(C)CH3*": "C to 2 Al and 2 Co; C to 1 Co", "H*": "H to 2 Co"}, "along_the_path": {"before": {"eV_against_the_top_on_the_structures_mesh": -0.64, "parting_C2–H3_Å": 1.11, "bonded": "C to 2 Al and 2 Co"}, "top": {"eV_against_the_top_on_the_structures_mesh": 0.0, "parting_C2–H3_Å": 1.53, "bonded": "C to 2 Al and 2 Co; C to 1 Co; H to 1 Co"}, "after": {"eV_against_the_top_on_the_structures_mesh": -0.61, "parting_C2–H3_Å": 2.64, "bonded": "C to 2 Al and 2 Co; H to 2 Co"}}, "at_the_top": {"bonds_to_the_slab_Å": {"C1–Co(s)": [1.76, 1.92], "C1–Al(s)": [2.43, 2.43], "C2–Co(s)": [2.21], "H3–Co(s)": [1.56]}, "own_bonds_Å": {"C1–C2": 1.43, "C2–C4": 1.53, "C2–C8": 1.53}, "bader_charge_e": -0.87, "bader_charges_e": {"C1": -0.86, "C2": -0.02, "C4": 0.02, "C8": 0.02}, "work_function_eV": {"clean": 5.0, "with_it": 4.13}, "d_band_centre_of_the_bonded_atoms_when_clean_eV": -0.72, "largest_move_of_a_slab_atom_Å": 0.23, "wavenumbers_cm-1": "777i 87 96 128 156 212 231 261 413 456 456 556 611 843 924 973 1038 1065 1124 1316 1347 1376 1409 1422 1436 1442 1765 2924 2926 2992 2992 3000 3003", "structure_Å": "C1 0.00 0.00 1.17; C2 -0.58 -0.83 2.17; H3 -1.34 -1.90 1.38; C4 0.33 -1.71 3.01; H5 0.74 -1.11 3.84; H6 -0.23 -2.56 3.44; H7 1.18 -2.12 2.44; C8 -1.72 -0.26 3.01; H9 -1.29 0.33 3.84; H10 -2.39 0.40 2.44; H11 -2.33 -1.07 3.44; Al(s) -1.76 1.15 -0.06; Al(s) 1.67 -1.28 -0.06; Co(s) 0.71 1.00 -0.11; Co(s) -0.89 -1.26 0.02"}}, "run_times": ["a search for a fragment's poses with the learned potential PET-MAD (75 atoms): 477 s on 16 vCPUs (AMD EPYC).", "a search for a step's saddles with the learned potential PET-MAD (75 atoms): 1,121 s on 16 vCPUs (AMD EPYC).", "rev-vdW-DF2 search for a saddle and its ends in our DFT code, with the learned potential PET-MAD choosing the steps (75 atoms): 381 s on 16 vCPUs (AMD EPYC).", "rev-vdW-DF2 relaxation of a slab in our DFT code (64 atoms): 17 s on 16 vCPUs (AMD EPYC).", "rev-vdW-DF2 single point on a slab in our DFT code, with a search for lower electronic states, 3 runs (64 to 75 atoms): 11 to 458 s each on 16 vCPUs (AMD EPYC).", "r²SCAN+rVV10 single point on a slab in our DFT code, with a search for lower electronic states, 2 runs (64 to 75 atoms): 62 to 171 s each on 16 vCPUs (AMD EPYC).", "optB88-vdW single point on a slab in our DFT code, with a search for lower electronic states, 2 runs (64 to 75 atoms): 23 to 54 s each on 16 vCPUs (AMD EPYC).", "RPBE single point on a slab in our DFT code, with a search for lower electronic states, 2 runs (64 to 75 atoms): 15 to 30 s each on 16 vCPUs (AMD EPYC).", "searches for saddles and their ends with a learned potential, and not DFT (75 atoms): 22 s on one shared H100.", "rev-vdW-DF2 force constants of an adsorbate by finite differences in our DFT code, 2 runs (75 atoms): 347 to 368 s each on 16 vCPUs (AMD EPYC)."]}